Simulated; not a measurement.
{"formula": "Tl2MgF4", "space_group": "I4/mmm", "property": "orbital make-up of the electronic states", "method": {"name": "r²SCAN, with Löwdin's projections of the states", "program": "our DFT code", "known_error": "In our tests on 61 crystals, our DFT code and VASP agreed within 0.05 eV on a centre and 1 point on a share nine times in ten, but another choice of orbitals often changes a share by 10 to 60% of itself, and typically moves a centre by 0.1 eV, or by 0.3 for an early metal's d and 0.7 for a metal's p."}, "notes": ["Our DFT code projects the states on free atoms' orbitals, made orthogonal by Löwdin's method, and our own script averages over energy, so counts and shares are approximate.", "A shell's centre is the mean energy of the middle 80% of its filled states, over all its element's atoms, and its marks are the means around their 10% and 90% points. Its count includes its share of the bonds, so a formally empty shell has one too.", "What a shell has below the lowest energy that is counted, as in the 2s bands of N, O and F, is left out, so its count can be short.", "Energies are from the valence-band top, and states are counted down to −12 eV, or −17 for Tl 6s. A shell may have gaps between its marks, so its centre is a mean and needn't be a level. Weight in a distant band can pull a mark far out, and the centre too.", "The shares of the highest filled and the lowest empty state are means over any states that are degenerate with them. Those within 0.3 eV can differ, since a flatter band nearby can outweigh that state.", "The rest of the states lies in shells that aren't named, such as most elements' outer s, or in no orbital, as between the atoms. Most metals' empty p shells aren't projected on, so their neighbours' counts and shares take in part of that weight.", "These states are calculated without spin–orbit coupling, which would split Tl 6p.", "The remaining notes are on the crystal's structure and ground state.", "Without spin–orbit coupling, the gap in r²SCAN of a halide of Tl or Pb is typically about 10% too narrow.", "With spin–orbit coupling a gap in r²SCAN is usually too narrow, so it needn't be nearer the real one than the gap without."], "values": {"filled_shells": {"Tl 6s": {"electrons_per_atom": 1.8, "centre_eV": -2.25, "lower_mark_eV": -4.6, "upper_mark_eV": -0.3}, "Tl 6p": {"electrons_per_atom": 0.5, "centre_eV": -3.12, "lower_mark_eV": -4.5, "upper_mark_eV": -1.3}, "F 2p": {"electrons_per_atom": 5.7, "centre_eV": -2.71, "lower_mark_eV": -4.4, "upper_mark_eV": -1.4}}, "shares_within_0.3_eV_of_the_valence_band_top_percent": {"Tl 6s": 50, "F 2p": 47, "Tl 6p": 2, "the rest": 1}, "shares_within_0.3_eV_of_the_conduction_band_bottom_percent": {"Tl 6p": 83, "F 2p": 4, "Tl 6s": 3, "the rest": 10}, "shares_of_the_highest_filled_state_percent": {"F 2p": 50, "Tl 6s": 49, "the rest": 1}, "shares_of_the_lowest_empty_state_percent": {"Tl 6p": 85, "F 2p": 3, "Tl 6s": 1, "the rest": 10}}, "structure": {"cell": {"a": 4.001, "c": 14.271}, "sites": [["Tl", "4e", 0, 0, 0.3493], ["Mg", "2a", 0, 0, 0], ["F", "4c", 0, 0.5, 0], ["F", "4e", 0, 0, 0.1385]], "relaxed_in": "r²SCAN", "starting_structure": "a calculated one, made by putting other elements into a structure from the Materials Project or the Crystallography Open Database and relaxing it with the learned potential PET-OMat"}, "ground_state": {"method": "r²SCAN", "program": "our DFT code", "energy_above_hull_meV_per_atom": 0, "magnetic_order": "none"}, "run_times": {"this_property": ["Our DFT code, r²SCAN single point with density of states (7 atoms, 7×7×7 k-mesh, 15×15×15 k-mesh for the density of states): 13 s on 16 vCPUs (Intel Xeon)."]}}